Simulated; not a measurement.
{"property": "core-level binding energies and their shifts (XPS)", "surface": "α-cristobalite SiO₂(101) with 4.9 single silanols per nm²", "species": "Hf(OiPr)4 (tetraisopropoxohafnium), adsorbed whole. Its Hf is bonded to 1 O of the surface. It accepts 2 hydrogen bonds.", "structure_from": "r²SCAN+rVV10 in our DFT code relaxed it, after a search with a learned potential. It's the lowest structure found in which the adsorbate stays whole, but the search also met a lower product of a reaction. In that functional it lies at -1.69 eV from the clean slab and the free adsorbate.", "series": ["Core levels after adsorption of compounds of Hf on α-cristobalite SiO₂(101) with 4.9 single silanols per nm², changing the ligands", "Core levels after adsorption of Hf(OiPr)4 on hydroxylated crystalline oxides, changing the oxide", "Core levels after adsorption of Hf(OiPr)4 on the metals, nitrides and oxides that meet in selective deposition, changing the surface"], "slab": "The slab was cut from the bulk crystal, with two sheets of tetrahedra. Its lowest layers are held at the bulk's places, and their cut bonds are capped with H. Its top was annealed with the learned potential PET-MAD-S 1.6, and r²SCAN+rVV10 then chose among several forms. Here its cell has 68 O, 32 Si, 44 H, Hf and 12 C in all, on 1.63 nm², which makes 0.61 of the added species per nm².", "definition": "A binding energy is the energy that takes one electron out of that atom's core shell, with the other electrons relaxed and the nuclei held, as in the main line of an X-ray photoelectron spectrum (XPS). It counts from the clean face's vacuum level, with the substrate's own lines held where they are on the clean face, as spectra are aligned in practice. A measured spectrum counts from the sample's Fermi level, and so lies several eV lower, so it's the distances between the lines here, the substrate's included, that compare with one. A shift is this line less the other, so that a positive one is a higher binding energy. Its initial-state part is the change in the depth of the shell's Kohn–Sham level without a hole, and its final-state part is the rest, which is negative where the hole is better screened. Satellites, multiplets and vibrations are left out.", "method": "Plane-wave PAW DFT in VASP 6.6.1, in r²SCAN, HSE06 and PBEsol, all on that one structure, with a cutoff of 450 eV, real-space projectors, Gaussian smearing of 0.05 eV, the Γ point, and the Coulomb kernel cut off across the vacuum. The PAW files are O, Si_GW, H, Hf_sv_GW and C. Each energy is the difference of two self-consistent total energies, with and without the hole (ΔSCF). The hole is spherical and has no spin, and the rest of the core is frozen. The runs have no spin. The electron leaves the slab. Our own classical correction turns the thin slab, with a hole in every cell, into a thick solid with one hole. It treats the hole as a charge in a layered dielectric (after Komsa and Pasquarello, Phys. Rev. Lett. 110, 095505, 2013), whose permittivity is the slab's own answer to a field in r²SCAN. With a hole the bands' fillings are held, with few or no empty bands, so VASP's warnings of too few bands and of their order are expected. The energy is minimised until a step gains under 3 meV, or for at most 16 steps (twice, if those still gain over 30), in PBEsol from the ground state's orbitals, and then in each other functional from the last one's. That aims at the state which grows out of the ground state, though where the hole pulls an empty level down, electrons can drift into it. Charges are Bader's, from critic2, and count the hole's own. They're only a rough guide to a shift, since a hole makes its atom's basin swell, and the border between two atoms of one element moves easily. So a species' gain of Bader electrons overstates what the hole draws from the slab, most of all where its atom is bonded to the surface. A bond here is a distance within about 0.4 Å of the sum of two covalent radii.", "scale": "The calculation gives only differences, so each functional is made to match one measured line of each element, which no shift depends on: Hf 4f7/2 at 14.2 eV from the Fermi level in hafnium (as given by the X-Ray Data Booklet), with HSE06 made to match r²SCAN on HfCl4 gas instead; O 1s at 539.9 eV in H2O gas (as given by Ozaki et al., 2016); C 1s at 290.84 eV in CH4 gas (as given by Wang and Chong, 2025); Si 2p3/2 at 107.1 eV in SiH4 gas (our estimate from the 107.3 eV that Ozaki et al., 2016 give for Si 2p, which we take for the doublet's centre). ", "known_errors": "Our lab check was on OH, water and small molecules on oxides, half of them on TiO₂. r²SCAN missed 14 measured shifts between two lines of one element in one sample by 0.30 eV on average, or 11% of their mean size (HSE06 by 0.31 eV and PBEsol by 0.29 eV), and by 1.1 at most, and had the right sign in 14 of the 14 of 0.2 eV or more. It missed 4 distances between lines of unlike elements by 0.34 eV on average, or 0.16% (HSE06 by 0.26 eV and PBEsol by 0.53 eV), and by 0.5 at most. That met our own marks. It had no case like this one, with such a species on this sort of substrate, so these values' errors may be larger. A transition metal's own line in a compound is less sure: r²SCAN missed 6 measured shifts of Ti, Cr, Fe and Co between gases by 0.45 eV on average, or 18% (HSE06 by 0.30 eV). The scale of Hf is set in a metallic crystal, and carries over to other materials less well. On such scales r²SCAN's binding energies of gases were off from measurements by -0.1 to +0.1 eV for Sn, -1.2 to -0.3 eV for Ti, -1.1 to -0.3 eV for Cr, +0.3 to +0.4 eV for Fe and +0.2 to +0.9 eV for Co (at most 0.3%), and no other element was tested. A distance between such a line and another element's has that error too, and shifts between like compounds should be surer. On the molecules by which we chose the PAW files, r²SCAN's shifts differed on average from those of all-electron PySCF, whose whole core relaxes, by 0.04 eV for Hf (2%; 3 molecules; 0.25 eV in the final-state part alone), 0.03 eV for O (2%; 8 molecules; 0.05 eV in the final-state part alone), 0.05 eV for C (1%; 10 molecules; 0.03 eV in the final-state part alone) and 0.18 eV for Si (7%; 6 molecules; 0.11 eV in the final-state part alone). In tests on a few insulators and semiconductors, a line moved by 0.03 eV on average and 0.16 at most with the holes twice as far apart, at the same coverage (21 holes, in PBEsol); by 0.03 eV on average and 0.10 at most with a thicker slab (9 holes, in PBEsol); by 0.01 eV on average and 0.08 at most with a finer k-mesh (15 holes, in PBEsol); by 0.03 eV on average and 0.13 at most with a cutoff of 600 eV and exact projectors (9 holes, in r²SCAN). Between our thin slabs of one compound, the distance of the substrate's own lines from each other varies by up to about 0.4 eV (0.7 in SrTiO₃). No shift of a surface species from a free molecule was checked against measurements, and such a one also has the error of the face's vacuum level. The lines are for this coverage, and include the field of the species in the other cells. In three PBEsol tests outside metals, a quarter of the coverage moved a line by 0.14 to 0.37 eV, or 14 to 27% of the species' change to the vacuum level. A line also depends on its structure: bonds 0.02 Å shorter moved one molecule's Hf 4f by 0.22 eV.", "substrate": {"about": "Its own lines are of a hole on one atom near the clean slab's middle, which is only 4 Å under its outermost atoms, moved by their initial-state shifts to the mean of that element's atoms there.", "binding_energy_eV": {"Si 2p3/2": {"r²SCAN": 108.64, "HSE06": 108.69, "PBEsol": 108.4}, "O 1s": {"r²SCAN": 537.97, "HSE06": 537.95, "PBEsol": 537.94}}, "electronic_permittivity_in_the_slab's_middle_in_r²SCAN": 2.2, "change_of_the_vacuum_level_from_the_clean_face's_in_r²SCAN_eV": -0.3}, "lines": [{"line": "Hf 4f7/2", "atom": "Hf1", "which_is": "Hf in Hf(OiPr)4, bonded to 4 O, and to O of the surface", "atoms_like_it_with_itself": 1, "bond_lengths_ang": {"O": [1.91, 1.92, 1.98, 2.02], "surface O": [2.38]}, "height_over_the_clean_face's_outermost_heavy_atom_ang": 2.2, "binding_energy_eV": {"r²SCAN": 21.31, "HSE06": 21.34, "PBEsol": 20.98}, "shifts": [{"from": "free Hf(OiPr)4's Hf bonded to 4 O", "eV": {"r²SCAN": 0.1, "HSE06": 0.11, "PBEsol": 0.08}, "initial-state_part_in_r²SCAN_eV": 0.69, "final-state_part_in_r²SCAN_eV": -0.59}], "in_r²SCAN": {"bader_charge_without_and_with_the_hole_e": [2.57, 2.71], "species'_gain_of_bader_electrons_with_the_hole": 0.1, "correction_for_the_hole's_images_already_included_eV": 2.3}}, {"line": "O 1s", "atom": "O2", "which_is": "O in Hf(OiPr)4, bonded to C and Hf", "atoms_like_it_with_itself": 4, "bond_lengths_ang": {"C": [1.41], "Hf": [1.91]}, "height_over_the_clean_face's_outermost_heavy_atom_ang": 2.7, "binding_energy_eV": {"r²SCAN": 536.21, "HSE06": 536.17, "PBEsol": 536.32}, "shifts": [{"from": "the substrate's own line", "eV": {"r²SCAN": -1.77, "HSE06": -1.78, "PBEsol": -1.62}, "initial-state_part_in_r²SCAN_eV": -1.11, "final-state_part_in_r²SCAN_eV": -0.66}, {"from": "free Hf(OiPr)4's O bonded to C and Hf", "eV": {"r²SCAN": -0.2, "HSE06": -0.21, "PBEsol": -0.2}, "initial-state_part_in_r²SCAN_eV": 0.37, "final-state_part_in_r²SCAN_eV": -0.57}], "in_r²SCAN": {"bader_charge_without_and_with_the_hole_e": [-1.23, -0.71], "species'_gain_of_bader_electrons_with_the_hole": 0.07, "range_of_the_like_atoms'_initial-state_shifts_from_this_one_eV": [-0.08, 0.23], "correction_for_the_hole's_images_already_included_eV": 2.31}}, {"line": "C 1s", "atom": "C3", "which_is": "C in Hf(OiPr)4, bonded to H, O and 2 C", "atoms_like_it_with_itself": 4, "bond_lengths_ang": {"H": [1.1], "O": [1.41], "C": [1.52, 1.52]}, "height_over_the_clean_face's_outermost_heavy_atom_ang": 4.6, "binding_energy_eV": {"r²SCAN": 291.61, "HSE06": 291.67, "PBEsol": 291.64}, "shifts": [{"from": "free Hf(OiPr)4's C bonded to H, O and 2 C", "eV": {"r²SCAN": -0.16, "HSE06": -0.17, "PBEsol": -0.18}, "initial-state_part_in_r²SCAN_eV": 0.32, "final-state_part_in_r²SCAN_eV": -0.48}], "in_r²SCAN": {"bader_charge_without_and_with_the_hole_e": [0.62, -0.54], "species'_gain_of_bader_electrons_with_the_hole": 0.06, "range_of_the_like_atoms'_initial-state_shifts_from_this_one_eV": [-0.03, 0.07], "correction_for_the_hole's_images_already_included_eV": 2.47}}, {"line": "C 1s", "atom": "C4", "which_is": "C in Hf(OiPr)4, bonded to 3 H and C", "atoms_like_it_with_itself": 8, "bond_lengths_ang": {"H": [1.09, 1.09, 1.09], "C": [1.52]}, "height_over_the_clean_face's_outermost_heavy_atom_ang": 3.8, "binding_energy_eV": {"r²SCAN": 289.96, "HSE06": 289.98, "PBEsol": 289.96}, "shifts": [{"from": "free Hf(OiPr)4's C bonded to 3 H and C", "eV": {"r²SCAN": -0.21, "HSE06": -0.21, "PBEsol": -0.23}, "initial-state_part_in_r²SCAN_eV": 0.32, "final-state_part_in_r²SCAN_eV": -0.53}], "in_r²SCAN": {"bader_charge_without_and_with_the_hole_e": [-0.05, -1.11], "species'_gain_of_bader_electrons_with_the_hole": 0.05, "range_of_the_like_atoms'_initial-state_shifts_from_this_one_eV": [-0.12, 0.1], "correction_for_the_hole's_images_already_included_eV": 2.42}}, {"line": "O 1s", "atom": "O5", "which_is": "surface O bonded to H and Si, and to Hf of the species", "atoms_like_it_with_itself": 1, "bond_lengths_ang": {"H": [0.97], "Si": [1.65], "species Hf": [2.38]}, "height_over_the_clean_face's_outermost_heavy_atom_ang": 0.0, "binding_energy_eV": {"r²SCAN": 538.83, "HSE06": 538.85, "PBEsol": 538.73}, "shifts": [{"from": "the substrate's own line", "eV": {"r²SCAN": 0.86, "HSE06": 0.9, "PBEsol": 0.79}, "initial-state_part_in_r²SCAN_eV": 0.75, "final-state_part_in_r²SCAN_eV": 0.11}], "in_r²SCAN": {"bader_charge_without_and_with_the_hole_e": [-1.5, null], "correction_for_the_hole's_images_already_included_eV": 2.15}}], "agreement_of_the_functionals": {"shifts_whose_sign_they_agree_on": 5, "shifts_whose_sign_they_disagree_on": 0, "other_shifts_within_0.1_eV_of_zero_in_one_or_more": 1, "their_mean_span": "0.06 eV, or 11% of the shifts' mean size"}, "clean_face's_top_atoms'_binding_energies_in_r²SCAN_eV": ["O bonded to H and Si, 0.3 Å deep: 538.52", "O bonded to 2 Si, 1.3 Å deep: 538.13", "O bonded to 2 Si, 1.9 Å deep: 538.04", "O bonded to 2 Si, 2.9 Å deep: 537.98"], "structure": {"about": "In Å, with z along the outward normal. The atoms with lines are numbered, and the rest of the species and the slab's nearest atoms follow.", "cell_ang": [[12.857, 0.0, 0.0], [-2.052, 12.692, 0.0], [0.0, 0.0, 25.0]], "atoms": ["Hf1 0.00 0.00 0.00", "O2 1.80 -0.35 0.53", "C3 -1.90 0.83 2.49", "C4 -3.10 1.15 1.62", "O5 0.78 -0.65 -2.16", "C -0.59 3.94 -0.03", "C 0.22 3.00 -0.90", "C 1.66 2.89 -0.41", "O -0.39 1.70 -0.93", "H -0.15 4.94 -0.04", "H -0.60 3.58 1.01", "H -1.62 4.01 -0.38", "H 0.23 3.37 -1.93", "H 1.70 2.52 0.62", "H 2.14 3.88 -0.44", "H 2.24 2.22 -1.05", "C 3.13 -2.31 0.89", "C 3.13 -0.81 0.63", "C 3.91 -0.46 -0.63", "H 2.56 -2.54 1.80", "H 4.15 -2.69 1.01", "H 2.67 -2.83 0.05", "H 3.59 -0.31 1.49", "H 3.92 0.61 -0.79", "H 3.46 -0.94 -1.50", "H 4.95 -0.81 -0.55", "C -2.27 -3.69 -0.61", "C -1.70 -2.60 0.27", "C -0.64 -3.14 1.21", "O -1.14 -1.57 -0.55", "H -1.48 -4.12 -1.23", "H -3.06 -3.30 -1.27", "H -2.71 -4.49 -0.01", "H -2.51 -2.15 0.87", "H 0.17 -3.59 0.64", "H -0.24 -2.35 1.85", "H -1.06 -3.91 1.87", "C -2.22 -0.20 3.57", "O -0.84 0.35 1.70", "H -1.34 -0.43 4.15", "H -2.58 -1.12 3.11", "H -3.00 0.18 4.24", "H -1.55 1.75 2.98", "H -2.84 1.89 0.86", "H -3.92 1.55 2.21", "H -3.45 0.25 1.11", "H 0.62 -1.61 -2.21", "H -2.16 -1.19 -1.76", "Si 0.98 0.13 -3.59", "H -2.13 2.15 -1.68", "O -1.49 4.36 -3.49", "H 2.01 -3.91 -2.17", "O -2.90 2.60 -2.08", "O 1.20 -1.01 -4.72", "O -2.78 -0.86 -2.47", "O 1.04 4.49 -4.16", "O -0.34 0.97 -3.93", "O 2.24 1.13 -3.47", "O 3.37 -2.22 -3.93", "O 2.83 5.57 -2.49", "O 1.10 -3.93 -2.50", "H 3.74 5.53 -2.16", "O -3.16 -5.24 -3.48", "O 4.33 -3.82 -2.16", "O -1.99 -2.87 -4.05", "Si -0.42 5.11 -4.43", "O -0.64 -5.05 -4.18", "Si -2.87 -1.52 -3.92", "Si 4.69 -3.09 -3.57", "Si -2.12 -4.44 -4.43"]}, "run_times": ["the ground state of a slab in VASP, in PBEsol and then r²SCAN and then HSE06, with its answer to a field (157 atoms): 3,007 s on 16 vCPUs (AMD EPYC).", "a core hole of a slab in VASP, in PBEsol and then r²SCAN and then HSE06, 5 runs (157 atoms): 1,267 to 1,582 s each on 16 vCPUs (AMD EPYC, Intel Xeon)."]}